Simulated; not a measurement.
{"formula": "Yb3H8", "space_group": "P-31m", "property": "band gap", "method": {"name": "HSE06, without phonons or spin–orbit coupling", "program": "dft", "known_error": "We have no test on such magnets, and in our tests on 44 magnetic insulators of 3d metals HSE06 missed the measured gap by 0.7 eV on average."}, "notes": ["The least direct gap is taken within one spin.", "HSE06 with spin–orbit coupling isn't set up here for magnets.", "Spin–orbit coupling, which is left out, splits a partly filled f shell, and may change this gap markedly.", "The remaining notes are on the crystal's structure and ground state.", "The measured crystal that matches it was made under high pressure, and may be only metastable at normal pressure.", "r²SCAN binds trivalent Yb too weakly, by about 0.6 eV for each Yb atom beyond its usual error, and divalent YbCl₂ by 0.4, in our tests against measurement. It also puts Yb's filled 4f levels too high, which narrows the gap of a compound of divalent Yb or closes it.", "r²SCAN can give a metal moments that are too large, or that the real one lacks, and can choose the wrong order."], "caution": "The crystal's structure or ground state is in some doubt; see the notes after the results.", "values": {"band_gap_eV": 0.16, "gap_type": "indirect, but nearly direct", "valence_top_at": "A", "conduction_bottom_at": "Γ", "least_direct_gap_eV": 0.17, "least_direct_gap_at": "Γ", "band_gap_with_spin_orbit_eV": null, "sizes_of_the_largest_moments_within_atomic_spheres_μB": {"Yb": 0.97}}, "structure": {"cell": {"a": 6.291, "c": 9.006}, "sites": [["Yb", "1a", 0, 0, 0], ["Yb", "2c", "1/3", "2/3", 0], ["Yb", "6k", 0.3178, 0, 0.3233], ["H", "2e", 0, 0, 0.3756], ["H", "4h", "1/3", "2/3", 0.2552], ["H", "6k", 0.2521, 0, 0.8169], ["H", "6k", 0.3488, 0, 0.5742], ["H", "6k", 0.3506, 0, 0.0794]], "relaxed_in": "r²SCAN", "starting_structure": "a measured one, of the deuterated compound, from the Crystallography Open Database"}, "ground_state": {"method": "r²SCAN", "program": "dft", "energy_above_hull_meV_per_atom": 22, "band_gap_eV": 0.0, "band_gap_with_spin_orbit_eV": 0.0, "magnetic_order": "ferrimagnetic", "kind_of_order_is_decided_in_this_method": false}, "notes_on_the_results": {"notes": ["Both edges belong to the majority spin.", "The remaining notes are on the crystal's structure and ground state.", "The magnetic order is undecided, since the lowest states are too close to rank with confidence.", "In its magnetic order, a distortion shifts atoms by up to 0.01 Å, which is averaged out in the structure that is given."]}, "run_times": {"this_property": ["HSE06 single point with band energies, with its SCF unconverged, 2 runs (33 atoms, 60 k-points, spin-polarised): 2.7 min (bands at 14 k-points) and 3.4 min (bands at 7 k-points) on 32 vCPUs (AMD EPYC).", "HSE06 single point with band energies, 2 runs (33 atoms, 60 k-points, spin-polarised): 8.8 h (bands at 14 k-points) and 9.5 h (bands at 7 k-points) on 32 vCPUs (AMD EPYC).", "Together these used 588 vCPU-hours."]}}